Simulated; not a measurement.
{"formula": "Ac4N2Te2S", "space_group": "C2/m", "property": "band gap", "method": {"name": "HSE06, without phonons or spin–orbit coupling, but for the values that name the coupling", "program": "dft", "known_error": "In our tests on 150 semiconductors to which it gave 1 to 4 eV, HSE06 missed the measured gap by 0.3 eV on average, and was up to about 1 eV too narrow in ionic ones."}, "notes": ["The change that spin–orbit coupling makes to the gap is from HSE06 made self-consistent with it.", "In our tests on 16 gaps under 4 eV, HSE06 with the coupling was 0.2 eV narrower than measured on average, and it can be 1 eV narrower in an ionic crystal.", "Coordinates of k are in the reciprocal axes of the conventional cell."], "values": {"band_gap_eV": 1.52, "gap_type": "indirect", "valence_top_at": "Γ", "conduction_bottom_at": "zone-boundary point k = (1, 0, 0)", "least_direct_gap_eV": 1.55, "least_direct_gap_at": "Γ", "band_gap_with_spin_orbit_eV": 1.38, "least_direct_gap_with_spin_orbit_eV": 1.41}, "structure": {"cell": {"a": 16.313, "b": 4.311, "c": 7.91, "beta": 109.28}, "sites": [["Ac", "4i", 0.2108, 0, 0.1595], ["Ac", "4i", 0.465, 0, 0.2358], ["N", "4i", 0.3282, 0, 0.0193], ["Te", "4i", 0.1301, 0, 0.5362], ["S", "2a", 0, 0, 0]], "relaxed_in": "r²SCAN+rVV10", "starting_structure": "a calculated one from the Alexandria database"}, "ground_state": {"method": "r²SCAN+rVV10", "program": "dft", "energy_above_hull_meV_per_atom": 0, "band_gap_eV": 1.09, "band_gap_with_spin_orbit_eV": 0.99, "magnetic_order": "none"}, "run_times": {"this_property": ["HSE06 single point with band energies (9 atoms, 80 k-points, bands at 3 k-points): 37 s on 32 vCPUs (Intel Xeon).", "HSE06 single point (9 atoms, 16 k-points): 26 s on 16 vCPUs (Intel Xeon).", "HSE06+SOC single point (9 atoms, 16 k-points): 3.5 min on 32 vCPUs (AMD EPYC).", "Together these used 2.3 vCPU-hours."]}}